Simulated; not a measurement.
{"formula": "Mo2Ni3Ge", "space_group": "P6_3/mmc", "property": "electric field gradients and quadrupole couplings", "method": {"name": "r²SCAN", "program": "our DFT code", "known_error": "In our tests on 74 crystals, none a known magnet or with a U, 83 quadrupole couplings lay typically 10% from the measured ones, but small ones can be far off, and in four salts with nearly degenerate d orbitals Fe's Mössbauer splittings were mostly 1.6 to 3 times too large."}, "notes": ["The gradients are for atoms at rest. Vzz is the tensor's principal value of largest size. A coupling is the size of eQVzz/h, for the isotope's tabulated quadrupole moment Q (Stone, IAEA, INDC(NDS)-0833, 2021).", "The gradient at Ni is less sure than the known error says. In our repeats of gradients over 0.3 × 10²¹ V/m² that passed our other checks, our DFT code's and VASP's sizes differed by over a quarter at 17 of 48 sites of Ni and 12 of 44 of Ir, against 4% of all others."], "caution": "Some of these results are doubtful; see the notes after them.", "structure": {"cell": {"a": 4.771, "c": 7.563}, "sites": [["Mo", "4f", "1/3", "2/3", 0.0678], ["Ni", "6h", 0.8284, 0.6568, 0.25], ["Ge", "2a", 0, 0, 0]], "relaxed_in": "r²SCAN", "starting_structure": "a calculated one, made by putting other elements into a structure from the Materials Project or the Crystallography Open Database and relaxing it with the learned potential PET-OMat"}, "values": {"sites": {"Mo": {"Vzz_1e21_V_per_m2": -6.68, "asymmetry": 0.0, "isotope": "95Mo", "quadrupole_coupling_size_MHz": 3.55, "highest_NQR_line_MHz": 1.07}, "Ni": {"Vzz_1e21_V_per_m2": 1.41, "asymmetry": 0.07, "isotope": "61Ni", "quadrupole_coupling_size_MHz": 5.52, "highest_NQR_line_MHz": 2.76}, "Ge": {"Vzz_1e21_V_per_m2": -3.94, "asymmetry": 0.0, "Vzz_axis": "along c", "isotope": "73Ge", "quadrupole_coupling_size_MHz": 18.7, "highest_NQR_line_MHz": 3.12}}}, "ground_state": {"method": "r²SCAN", "program": "our DFT code", "energy_above_hull_meV_per_atom": 0, "magnetic_order": "antiferromagnetic", "kind_of_order_is_decided_in_this_method": false}, "notes_on_the_results": {"notes": ["By Löwdin's projections, Ge's p orbital along the axis of Vzz holds 1.11 electrons, and the two across it 1.07 each on average. These counts move charge from anions to cations, so they compare only between sites with like neighbours, and to about 0.03 electron. In our tests an imbalance of under 0.2 electron followed the gradient poorly.", "At Mo and Ni, a coarser mesh of k-points may change the gradient by up to a quarter, or by 0.04 × 10²¹ V/m² where it is small.", "The gradients are those of the magnetic state, whose order, uneven filling of the orbitals or slight distortion can give a site a gradient or an asymmetry that the structure's symmetry forbids. Where it makes a site's atoms differ, the largest is given. Vzz runs from −6.68 to −6.22 at Mo. An NQR line leaves out the hyperfine field of that order, which would split it.", "The remaining notes are on the crystal's structure and ground state.", "The magnetic order is undecided, since the lowest states are too close to rank with confidence. DFT often gives a metal weak moments that the real one lacks, so this one's may not be real."]}, "run_times": {"this_property": ["Our DFT code, r²SCAN single point with electric field gradients, 2 runs (24 atoms, spin-polarised): 42 s (432 k-points) and 59 s (845 k-points) on 16 vCPUs (AMD EPYC).", "Our DFT code, r²SCAN single point (24 atoms, 484 k-points, spin-polarised): 64 s on 16 vCPUs (AMD EPYC).", "Together these used 44 vCPU-minutes."]}}